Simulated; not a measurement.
{"formula": "LiSrAlF6", "space_group": "P-31c", "property": "the elastic constants, and the bulk, shear and Young's moduli", "method": {"name": "small strains, starting from the crystal as relaxed in revPBE", "program": "our DFT code", "run_in": "revPBE", "as_run": ["Our DFT code strained the relaxed crystal, in revPBE."], "in_general": "The cell is strained slightly along each independent direction, its atoms are relaxed, and the elastic constants are read from the stresses, in the ground state's own method and magnetic order. The moduli are Hill's means for a dense polycrystal at 0 K. They say how a perfect crystal gives at first, and nothing of when it yields or breaks. Our DFT code, VASP or ABINIT gives the forces and stresses, and our own scripts fit the constants to them. Outside our DFT code they also relax the atoms, and they correct VASP's stress for its cutoff."}, "notes": ["Our DFT code strained the relaxed crystal, in revPBE."], "structure": {"cell": {"a": 5.243, "c": 10.453}, "sites": [["Li", "2c", "1/3", "2/3", 0.25], ["Sr", "2b", 0, 0, 0], ["Al", "2d", "2/3", "1/3", 0.25], ["F", "12i", 0.035, 0.3872, 0.649]], "relaxed_in": "revPBE", "starting_structure": "a calculated one from the Materials Project"}, "values": {"bulk_modulus_in_GPa": 52, "shear_modulus_in_GPa": 28, "Young's_modulus_in_GPa": 70}, "notes_on_the_results": {"notes": ["Elastic constants in GPa (atoms relaxed under strains of about 1%, x along a and y in the plane of a and b): C₁₁ = 87.3, C₁₂ = 30.5, C₁₃ = 36.2, C₃₃ = 88.2, C₄₄ = 34.9, C₁₅ = 14.2.", "A polycrystal, by Hill's mean: bulk modulus 52.0 GPa, shear modulus 27.6 GPa, Young's modulus 70.4 GPa, Poisson's ratio 0.27."]}, "run_times": {"this_calculation": ["Our DFT code, revPBE relaxation in a fixed cell for the elastic constants, 4 runs (18 atoms, 75 k-points): from 7 s (4 steps) to 19 s (5 steps) on 16 vCPUs, summing to 48 s.", "Our DFT code, revPBE relaxation in a fixed cell for the elastic constants (18 atoms, 75 k-points, 3 steps): 18 s on 4 vCPUs (Intel Xeon).", "Together these used 14 vCPU-minutes."]}}